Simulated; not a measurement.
{"formula": "WPO5", "space_group": "P2_12_12_1", "property": "a calculation that gave no result", "of": {"calculation": "magnetocrystalline anisotropy", "settings": {"functional": "r2SCAN", "self-consistent": false}}, "method": {"name": "magnetocrystalline anisotropy, for the crystal as relaxed in r²SCAN+U (U = 3 eV on W)", "program": "dft"}, "notes": ["The remaining notes are on the crystal's structure and ground state.", "A real form can lie above another if it is made at high pressure or temperature. DFT can also misrank two forms, as r²SCAN puts rutile above anatase, and hcp Co above bcc.", "The gap in r²SCAN+U may be too narrow, but a U on Mo or W can also open a gap in a crystal that is really a metal.", "The magnetic orders were compared without spin–orbit coupling, which is strong on W, and can change which is lowest.", "r²SCAN+U can choose the wrong magnetic order, or give one to a crystal that really has none.", "A U can give moments to a compound with one d electron that really has none, as it does the metal SrVO₃, and VO₂, whose ions really pair.", "With a U, an order of the d orbitals can distort a crystal far more than it really does."], "caution": "The crystal's structure or ground state is in some doubt; see the notes after the results.", "structure": {"cell": {"a": 5.285, "b": 12.313, "c": 13.058}, "sites": [["W", "4a", 0.2437, 0.1003, 0.3998], ["W", "4a", 0.2467, 0.4016, 0.4044], ["P", "4a", 0.2261, 0.3684, 0.7699], ["P", "4a", 0.2326, 0.1313, 0.7698], ["O", "4a", 0.0263, 0.0784, 0.5182], ["O", "4a", 0.027, 0.4207, 0.5109], ["O", "4a", 0.0289, 0.6194, 0.7763], ["O", "4a", 0.042, 0.8795, 0.7697], ["O", "4a", 0.0561, 0.881, 0.1931], ["O", "4a", 0.0774, 0.6192, 0.1875], ["O", "4a", 0.2281, 0.5583, 0.3618], ["O", "4a", 0.2325, 0.942, 0.3624], ["O", "4a", 0.248, 0.7501, 0.3184], ["O", "4a", 0.2493, 0.2505, 0.4188]], "relaxed_in": "r²SCAN+U (U = 3 eV on W)", "starting_structure": "a measured one from the Crystallography Open Database"}, "ground_state": {"method": "r²SCAN+U", "program": "dft", "energy_above_hull_meV_per_atom": 18, "magnetic_order": "ferromagnetic", "kind_of_order_is_decided_in_this_method": false}, "notes_on_the_results": {"notes": ["The anisotropy is not settled, since r²SCAN loses the gap that the crystal has in its ground state; and since the spins' response to spin–orbit coupling could not be solved in second variation. The finest k-mesh has 63 points, with a smearing of 0.1 eV.", "The remaining notes are on the crystal's structure and ground state.", "The crystal's relaxation began in space group Pnma with 56 atoms in the primitive cell, and didn't keep that symmetry.", "The crystal lies 18 meV per atom above another structure of this formula, one from the Materials Project in space group P2_12_12_1 too but with its atoms arranged differently.", "The magnetic order is undecided, since the lowest states are too close to rank with confidence."]}, "run_times": {"this_calculation": ["r²SCAN single point with force-theorem magnetic anisotropy, stopped by an error (56 atoms, 12 k-points, spin-polarised): 9.4 min on 16 vCPUs (AMD EPYC).", "r²SCAN single point, 4 runs (56 atoms, spin-polarised): from 96 s (12 k-points) to 3.3 min (63 k-points) on 16 vCPUs (AMD EPYC), summing to 9.5 min.", "pymatgen, Ewald sums of magnetic dipoles: 2 s on 4 vCPUs (AMD EPYC).", "Together these used 5.0 vCPU-hours."]}}